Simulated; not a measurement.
{"formula": "AgRhO2", "space_group": "R-3m", "property": "point defect", "of": {"defect": "Rh on Ag's site"}, "method": {"name": "HSE06 supercell at one k-point, with the atoms held where r²SCAN left them after a search in PBEsol, and corrected for its size", "program": "VASP 6.6.1, with our DFT code for the band gap and the permittivities, and pydefect 0.10.1 for the correction", "known_error": "This sort of defect wasn't checked systematically, but donors' levels deeper than 0.1 eV were 0.3 eV from measured ones on average, and anion vacancies' 0.5 eV."}, "notes": ["Charges from +4 to −2 were calculated, in a supercell of 72 atoms whose images lie 9.9 Å apart. There, at one mean-value k-point, away from Γ, VASP relaxed 20 defect structures with PBEsol, and then, with r²SCAN, the best at each charge that the defect held. A relaxation stops, often at its first step in the second functional, once it is predicted to gain under 4 meV more in the first or 8 meV in the second, and that gain is counted. One that runs out of steps may have up to 50 meV left. The size correction (after Kumagai and Oba) uses a static permittivity of 11.8 to 12.4 by axis.", "VASP then ran HSE06 on four of the defect's structures and on the perfect cell, with the atoms held. Those are the states that were stable in r²SCAN or might become so, with any other spin that lay lowest in PBEsol but that neither of the two could hold, and the hybrid hasn't tested any other charge. The valence-band top is the perfect cell's highest level, moved by r²SCAN's step from its k-point to the true top, and the gap of 2.1 eV is HSE06's by our DFT code.", "Where Rh has a partly filled d or f shell, its levels are less sure, since its structures and spins come from semilocal functionals, and a hybrid too can misplace such a shell. This method has missed carriers that trap themselves on low-spin Co in its oxides, so it may miss one on Rh here, and a level near a band edge may in truth be deeper.", "Each charge's spin was chosen at a k-point that splits degenerate levels, and in PBEsol unless another came close there, so a higher one may be the true one. Only the nearest neighbours are listed, so longer bonds may be left out.", "The remaining notes are on the crystal's structure and ground state.", "r²SCAN puts Cu's and Ag's filled d levels too high, so such a compound's gap is typically 0.8 to 1.5 eV too narrow, and can close."], "caution": "Some of these results are doubtful; see the notes after them.", "values": {"host_band_gap_eV": 2.11, "stable_charges": [1, 0, -1], "transition_levels": [{"charges": "+1/0", "above_valence_band_eV": 0.23, "below_conduction_band_eV": 1.88}, {"charges": "0/-1", "above_valence_band_eV": 1.54, "below_conduction_band_eV": 0.56}]}, "structure": {"cell": {"a": 3.075, "c": 18.684}, "sites": [["Ag", "3a", 0, 0, 0], ["Rh", "3b", 0, 0, 0.5], ["O", "6c", 0, 0, 0.1126]], "relaxed_in": "r²SCAN", "starting_structure": "a calculated one from the Materials Project"}, "ground_state": {"method": "r²SCAN", "program": "our DFT code", "energy_above_hull_meV_per_atom": 0, "magnetic_order": "none"}, "notes_on_the_results": {"notes": ["As the Fermi level rises through the gap, the defect's charge goes from +1 to 0, then −1. (+1/0) lies 0.23 eV above the valence-band top and 1.88 eV below the conduction-band bottom. (0/−1) lies 1.54 eV above the valence-band top and 0.56 eV below the conduction-band bottom.", "Counting from the valence-band top, the study from r²SCAN's energies, in the same gap, has (+1/0) at 0.84 eV; (0/−1) at 1.42 eV; (−1/−2) at 1.91 eV. Not all of that study's levels are settled.", "At a charge of +1, with three unpaired electrons and 68% of the atoms' spin on one Rh, it has 2 O at 1.98 Å, where Ag had 2 O at 2.10 Å. At a charge of 0, with two unpaired electrons and 77% of the atoms' spin on one Rh, it has 2 O at 2.01 Å, where Ag had 2 O at 2.10 Å. At a charge of −1, with one unpaired electron and 53% of the atoms' spin on one Rh, it has 2 O at 2.04 Å, where Ag had 2 O at 2.10 Å.", "In r²SCAN another spin lay about as low at a charge of 0. The hybrid may not have been run with that spin, so such a charge may be more stable than it seems here."]}, "run_times": {"this_property": ["Our DFT code, r²SCAN single point (4 atoms, 256 k-points): 4 s on 4 vCPUs (AMD EPYC).", "Our DFT code, HSE06 single point with band energies (4 atoms, 432 k-points, bands at 4 k-points): 52 s on 16 vCPUs (AMD EPYC).", "Our DFT code, r²SCAN single point with band energies (4 atoms, 432 k-points, bands at 4 k-points): 4 s on 4 vCPUs (AMD EPYC).", "Our DFT code, r²SCAN DFPT Γ-point phonons, permittivity and Born charges with their ground state (4 atoms, 400 k-points, further k-points of its own for the field's response): 33 s on 4 vCPUs (Intel Xeon).", "pydefect, finite-size charge corrections, 25 runs: 2 to 3 s each on 4 vCPUs, summing to 65 s.", "Its runs, timed or not, include those on the perfect crystal, and the semilocal search for the defect's structures."]}}